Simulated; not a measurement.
{"title": "Diffusion of Ni through Ta, as an interstitial", "series": ["Guests in Ta, between the sites", "Ni in elemental metals, between the sites"], "method": "Plane-wave PAW DFT in our DFT code, in a neutral periodic cell of the ideal crystal, of fixed size, at 0 K, with no zero-point energy or spin–orbit coupling. The learned potential PET-OMat-S 1.0 proposed starting structures, and gives none of the values. r²SCAN relaxed them with quicker settings: a 2×2×2 k-mesh, a smearing of 0.2 eV, coarser grids, larger cores for a host's late metals, and plane waves that fade out around 390 eV. r²SCAN's energies are single points at those structures, on a 5×5×5 mesh (interpolated from a coarser one) with that cutoff at 510 eV and a search for lower electronic and magnetic states, and are extrapolated from a smearing of 0.1 eV to none. PBEsol, RPBE and optB86b-vdW gave single points on the coarse mesh, with spin only where r²SCAN has moments and with those structures stretched to each one's own lattice, and take r²SCAN's correction for the mesh. Tantalum has 13 valence electrons.", "search": "The potential found 2 forms and tried 33 paths between them. r²SCAN then made 8 relaxations, screened the saddles that could matter by single points, and made 1 climbing-image elastic band, from bent starts. No saddle's vibrations were calculated. The search lets the guest push out a host atom that stays near, but adds no other defect to the ideal crystal. This is diffusion through the perfect lattice, while in a real film grain boundaries are often much faster.", "definitions": "The migration barrier is the highest saddle of the lowest path found on which the guest can travel without end, over the defect's lowest form. The highest saddle over the guest's own element is the solution energy plus the barrier. The guest comes from face-centred cubic Ni, whose atoms' moments, in μB, are 0.7 in r²SCAN, 0.6 in PBEsol, 0.7 in RPBE and 0.6 in optB86b-vdW. A relaxation volume is by how much the defect would swell a free crystal, and directions are on the conventional cell's three axes.", "known_errors": "Against measurements, the main method's activation energies, by the lower of both routes, were 24% off on average (0.28 eV, and at worst 56% too low, for Ni in Zr) for 5 fast diffusers in Ti and Zr. Differences between guests in one host were off by 0.26 eV, which is 26% of their mean size, and 6 of the 6 over 0.3 eV had the right sign. That misses our mark for the values. The barrier wasn't checked apart from the other terms. In tests, a final mesh 1.6 times as dense moved 9 barriers by 0.01 eV on average (0.4% of their size, and 0.03 eV at most), and 21 vacancies' formation energies by 0.03 eV on average (1.4% of their size, and 0.13 eV at most). Cells of twice the size moved 14 barriers by 0.09 eV on average (3.0% of their size, and 0.39 eV at most), and 12 vacancies' formation energies by 0.07 eV on average (2.3% of their size, and 0.29 eV at most). VASP in our DFT code's place moved 7 barriers by 0.01 eV on average (0.3% of their size, and 0.02 eV at most), and 4 vacancies' formation energies by 0.01 eV on average (0.3% of their size, and 0.02 eV at most). The search can miss a lower path or form. Of 53 routes that a test searched again, twice as hard and with other potentials, 4 ended with a saddle or a resting form over 0.1 eV lower, and 2 with one that much higher, by up to 23% of the barrier. ", "host": {"name": "Ta", "structure": "body-centred cubic", "space_group": "Im-3m (229)", "r²SCAN lattice constants, Å": [3.305, 3.305, 3.305], "r²SCAN bulk modulus, GPa": 201, "supercell": "108 sites, at least 14.02 Å from their images"}, "values": {"migration barrier, eV": {"r²SCAN": 0.07, "PBEsol": 0.07, "RPBE": 0.07, "optB86b-vdW": 0.07}, "solution energy, eV": {"r²SCAN": 2.4, "PBEsol": 2.69, "RPBE": 2.42, "optB86b-vdW": 2.6}, "highest saddle over the guest's own element, eV": {"r²SCAN": 2.48, "PBEsol": 2.76, "RPBE": 2.49, "optB86b-vdW": 2.68}, "highest saddle over the guest on a host's site, eV": {"r²SCAN": 2.38, "PBEsol": 2.68, "RPBE": 2.5, "optB86b-vdW": 2.61}, "directions": "That barrier is for travel in all three dimensions.", "agreement": "r²SCAN, PBEsol, RPBE and optB86b-vdW put the migration barrier from 0.07 to 0.07 eV, a spread of 0% of r²SCAN's value."}, "rates": {"about": "Each is log₁₀ of a rate in s⁻¹, as ν exp(−E/kT) with that functional's energy. ν is 2.6 THz, the frequency in a sine-shaped well of the limiting hop's r²SCAN height, length and mass. That leaves out the entropy and the number of equivalent hops, which can add two or more decades, and an error of 0.1 eV is 0.75 decades at 400 °C. Where the barrier is under a few kT, this law doesn't hold.", "one interstitial's passages over the highest saddle": {"100 °C": {"r²SCAN": 11.4, "PBEsol": 11.4, "RPBE": 11.4, "optB86b-vdW": 11.4}, "400 °C": {"r²SCAN": 11.9, "PBEsol": 11.9, "RPBE": 11.9, "optB86b-vdW": 11.9}, "800 °C": {"r²SCAN": 12.1, "PBEsol": 12.1, "RPBE": 12.1, "optB86b-vdW": 12.1}}}, "the lowest form, in r²SCAN": {"form": "The guest lies off the sites, 1.38 Å from the nearest. Empty or shared site: Ta (1.4 Å from the guest). An atom of Ta lies off the sites, 2.2 Å from the guest.", "guest's nearest atoms' distances, Å": {"Ta": [2.2, 2.32, 2.33, 2.59, 2.6]}, "guest's Bader charge, e": -1.28, "guest's Bader volume, Å³": 15.0, "guest's moment, μB": 0.0, "relaxation volume, Å³": 17.1, "atoms around the guest (x y z from it, Å)": "Ta 1.54 0.03 -1.57; Ta -0.86 -1.98 0.85; Ta -0.85 2.00 0.84; Ta 0.93 0.01 2.42; Ta -2.42 0.01 -0.95; Ta 2.58 -1.61 0.65; Ta 2.58 1.64 0.65; Ta -0.66 -1.61 -2.61; Ta -0.66 1.64 -2.61; Ta -2.34 0.01 2.32"}, "the highest saddle, in r²SCAN": {"on a hop in which": "the guest moves 1.02 Å", "guest's nearest atoms' distances, Å": {"Ta": [2.22, 2.23, 2.46, 2.46, 2.78, 2.79]}, "guest's Bader charge, e": -1.3, "guest's Bader volume, Å³": 15.1, "guest's moment, μB": 0.0, "relaxation volume, Å³": 17.1, "atoms around the guest (x y z from it, Å)": "Ta 0.66 1.76 1.18; Ta -1.74 -0.69 -1.20; Ta 2.25 -0.46 -0.87; Ta 0.43 -2.27 0.83; Ta -1.21 -0.42 2.47; Ta 0.41 1.19 -2.49; Ta 2.04 -0.43 2.42; Ta -2.87 1.20 0.79; Ta -1.21 2.86 -0.82; Ta 0.42 -2.07 -2.46"}, "path": {"about": "Energies here are r²SCAN's with the quicker settings, over form A, which is the lowest with the final ones. These hops can be repeated without end, and each round advances the guest by 0.95 Å along [1 -1 1] on average.", "forms": {"A": {"energy, eV": 0.0, "form": "The guest lies off the sites, 1.38 Å from the nearest. Empty or shared site: Ta (1.4 Å from the guest). An atom of Ta lies off the sites, 2.2 Å from the guest."}}, "hops": [{"from": "A", "to": "A", "in which": "the guest moves 1.02 Å", "top, eV": 0.08}]}, "run_times": ["r²SCAN relaxation of the perfect supercell, in our DFT code (108 atoms): 93 s on 16 vCPUs (AMD EPYC).", "r²SCAN single points at the full cutoff, on the fine mesh with a search for lower electronic states, and on the coarse mesh, in our DFT code, 3 runs (108 to 109 atoms): 830 to 1,751 s each on 16 vCPUs (AMD EPYC).", "single points in PBEsol, RPBE, optB86b-vdW, in our DFT code, 2 runs (108 to 109 atoms): 248 to 510 s each on 8 vCPUs (AMD EPYC).", "relaxations of a reference crystal or molecule in each functional, in our DFT code, 4 runs (1 atoms): 5 to 18 s each on 8 vCPUs (AMD EPYC).", "a search for forms and paths with the learned potential PET-OMat-S 1.0, which only proposes structures (109 atoms): 900 s on 8 vCPUs (AMD EPYC).", "a stretch of the search for the lowest path, which is many r²SCAN relaxations and elastic bands, in our DFT code (109 atoms): 2,121 s on 16 vCPUs (Intel Xeon)."]}